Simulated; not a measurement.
{"series": "Gd on Sc's site in different crystals", "what_changes": "the host, in order of its band gap", "about": "These values are gathered from the members' own records, and the series may have further members that aren't given here. A pair of members is compared in the methods that have both. The methods disagree on it if two put it in opposite orders, each by more than any stated margin, and it's otherwise too close to tell if one is within that margin. Signs are counted likewise. A percentage is null where the mean size is within the margin. Agreement between methods doesn't show that they're right.", "quantities": [{"quantity": "formation energy from the elements at 0 K, with the Fermi level in mid-gap, in eV", "methods_and_checks": ["The guest comes from its element at 0 K, and any atom that it replaces returns to its own, so no compound limits their chemical potentials. The Fermi level is in the middle of HSE06's gap, and each method has its own lowest charge there. The elements have r²SCAN's structures and magnetic orders in each method, but for weak moments and moves worth under 0.05 eV, and any change that r²SCAN found in a larger supercell is added in each. Unless it's noted otherwise, the r²SCAN and rev-vdW-DF2 values are VASP's, shifted by our DFT code's difference from it on single points in r²SCAN. The HSE06 value comes from the same code and supercells as its levels, with no dispersion forces. The rev-vdW-DF2 value comes from single points in VASP on r²SCAN's structures and spins, at each charge within 0.5 eV of the lowest in r²SCAN. HSE06's and rev-vdW-DF2's formation energies haven't been checked against measurements."], "members": [{"member": "Sc2O3 (Ia-3)", "note": "HSE06's value rests on elemental Sc, and a hybrid is poorly suited to a metal with partly filled d bands. The shift of VASP's values is 0.32 eV upwards. The 4f electrons of Gd are held in the core, in the metal too, which may move all these values alike by some tenths of an eV. Its 4f electrons are held in the core.", "r²SCAN": 0.85, "HSE06": 0.97, "rev-vdW-DF2": 0.9}, {"member": "ScAl7N8 (Cm)", "note": "HSE06's value rests on elemental Sc, and a hybrid is poorly suited to a metal with partly filled d bands. The shift of VASP's values is 0.27 eV upwards. The 4f electrons of Gd are held in the core, in the metal too, which may move all these values alike by some tenths of an eV. Its 4f electrons are held in the core.", "r²SCAN": 2.0, "HSE06": 2.12, "rev-vdW-DF2": 2.07}], "agreement": {"margin": 0.1, "all methods": {"on_each_member's_sign": {"agree": 2, "disagree": 0}, "on_each_pair's_order": {"agree": 1, "disagree": 0}}, "HSE06 against r²SCAN": {"on_each_member's_sign": {"agree": 2, "disagree": 0}, "on_each_pair's_order": {"agree": 1, "disagree": 0}, "mean_difference": 0.12, "mean_absolute_difference_as_percent_of_the_mean_size": 8.4, "mean_absolute_difference_in_changes_between_members_as_percent_of_their_mean_size": 0.0}, "rev-vdW-DF2 against r²SCAN": {"on_each_member's_sign": {"agree": 2, "disagree": 0}, "on_each_pair's_order": {"agree": 1, "disagree": 0}, "mean_difference": 0.06, "mean_absolute_difference_as_percent_of_the_mean_size": 4.2, "mean_absolute_difference_in_changes_between_members_as_percent_of_their_mean_size": 1.7}}}]}